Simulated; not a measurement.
{"series": "Ions by the loss of NMe2 from M(NMe2)(OH), in the gas", "what_changes": "the central atom, M", "about": "These values are gathered from the members' own records, and the series may have further members that aren't given here. A pair of members is compared in the methods that have both. The methods disagree on it if two put it in opposite orders, each by more than any stated margin, and it's otherwise too close to tell if one is within that margin. Signs are counted likewise. A percentage is null where the mean size is within the margin. Agreement between methods doesn't show that they're right.", "quantities": [{"quantity": "the threshold at 0 K of dissociative attachment, with the electron on what is lost, in eV", "methods_and_checks": ["A threshold is the least energy that an electron has to bring for the parts at rest, with no barrier or resonance calculated, and a negative one means that the step gives out energy. Single points in PySCF, in a triple-zeta basis with diffuse functions (quadruple zeta for CCSD(T)), on ωB97X-D3(BJ) structures, with a shared spin–orbit shift and, unless the value is vertical, zero-point energy. A member may never have been made. Each ion has the lowest form that any start reached. Other isomers weren't searched for, and may lie lower. Thresholds of attachment aren't checked against measurements."], "members": [{"member": "e⁻ + Mg(NMe2)(OH) → Mg(OH) + NMe2⁻", "ωB97M-V": 2.43, "PBE0-D3(BJ)": 2.23, "r²SCAN-D4": 2.14, "B2GP-PLYP-D3(BJ)": 2.38, "CCSD(T)": 2.43}, {"member": "e⁻ + Ti(NMe2)(OH) → Ti(OH) + NMe2⁻", "note": "The doublet of Ti(OH) lies too close to its quartet to be sure of its spin.", "ωB97M-V": 3.07, "PBE0-D3(BJ)": 3.09, "r²SCAN-D4": 3.13, "B2GP-PLYP-D3(BJ)": 3.24, "CCSD(T)": 3.39}, {"member": "e⁻ + Zr(NMe2)(OH) → Zr(OH) + NMe2⁻", "note": "The methods disagree on the spin of Zr(NMe2)(OH): the triplet is lower in PBE0-D3(BJ) and r²SCAN-D4, by up to 0.05 eV. The relaxed Zr(NMe2)(OH) is taken as the singlet in every method. In ωB97M-V, Zr(NMe2)(OH) is a mixture of spins (⟨S²⟩ is 0.56, against 0.00 for a pure singlet), and no energy is corrected for that. Its own record has more doubts.", "ωB97M-V": 3.2, "PBE0-D3(BJ)": 3.41, "r²SCAN-D4": 3.33, "B2GP-PLYP-D3(BJ)": 3.36, "CCSD(T)": 3.22}, {"member": "e⁻ + Hf(NMe2)(OH) → Hf(OH) + NMe2⁻", "ωB97M-V": 3.38, "PBE0-D3(BJ)": 3.41, "r²SCAN-D4": 3.23, "B2GP-PLYP-D3(BJ)": 3.58, "CCSD(T)": 3.47}, {"member": "e⁻ + Si(NMe2)(OH) → Si(OH) + NMe2⁻", "ωB97M-V": 3.58, "PBE0-D3(BJ)": 3.46, "r²SCAN-D4": 3.38, "B2GP-PLYP-D3(BJ)": 3.55, "CCSD(T)": 3.55}, {"member": "e⁻ + Se(NMe2)(OH) → Se(OH) + NMe2⁻", "ωB97M-V": 1.75, "PBE0-D3(BJ)": 1.78, "r²SCAN-D4": 1.67, "B2GP-PLYP-D3(BJ)": 1.79, "CCSD(T)": 1.81}, {"member": "e⁻ + Te(NMe2)(OH) → Te(OH) + NMe2⁻", "ωB97M-V": 1.47, "PBE0-D3(BJ)": 1.5, "r²SCAN-D4": 1.37, "B2GP-PLYP-D3(BJ)": 1.54, "CCSD(T)": 1.53}], "agreement": {"margin": 0.05, "all methods": {"on_each_member's_sign": {"agree": 7, "disagree": 0}, "on_each_pair's_order": {"agree": 17, "disagree": 2, "too_close_to_tell": 2}}, "PBE0-D3(BJ) against ωB97M-V": {"on_each_member's_sign": {"agree": 7, "disagree": 0}, "on_each_pair's_order": {"agree": 18, "disagree": 0, "too_close_to_tell": 3}, "mean_difference": 0.0, "mean_absolute_difference_as_percent_of_the_mean_size": 3.4, "mean_absolute_difference_in_changes_between_members_as_percent_of_their_mean_size": 14.9}, "r²SCAN-D4 against ωB97M-V": {"on_each_member's_sign": {"agree": 7, "disagree": 0}, "on_each_pair's_order": {"agree": 19, "disagree": 1, "too_close_to_tell": 1}, "mean_difference": -0.09, "mean_absolute_difference_as_percent_of_the_mean_size": 5.3, "mean_absolute_difference_in_changes_between_members_as_percent_of_their_mean_size": 17.9}, "B2GP-PLYP-D3(BJ) against ωB97M-V": {"on_each_member's_sign": {"agree": 7, "disagree": 0}, "on_each_pair's_order": {"agree": 20, "disagree": 0, "too_close_to_tell": 1}, "mean_difference": 0.08, "mean_absolute_difference_as_percent_of_the_mean_size": 3.8, "mean_absolute_difference_in_changes_between_members_as_percent_of_their_mean_size": 12.3}, "CCSD(T) against ωB97M-V": {"on_each_member's_sign": {"agree": 7, "disagree": 0}, "on_each_pair's_order": {"agree": 20, "disagree": 1}, "mean_difference": 0.0743, "mean_absolute_difference_as_percent_of_the_mean_size": 3.1, "mean_absolute_difference_in_changes_between_members_as_percent_of_their_mean_size": 12.3}}}, {"quantity": "the threshold at 0 K of dissociative ionisation, in eV", "methods_and_checks": ["A threshold is the least energy that an electron has to bring for the parts at rest, with no barrier or resonance calculated, and a negative one means that the step gives out energy. Single points in PySCF, in a triple-zeta basis with diffuse functions (quadruple zeta for CCSD(T)), on ωB97X-D3(BJ) structures, with a shared spin–orbit shift and, unless the value is vertical, zero-point energy. A member may never have been made. Each ion has the lowest form that any start reached. Other isomers weren't searched for, and may lie lower. The check that follows covers only the members that are marked as within it. On 16 measured thresholds of dissociative ionisation (of halomethanes, three hydrides and three carbonyls), ωB97M-V is off by a mean of 0.25 eV (2.1%), which passes the limit of 3% that was set beforehand, as do its trends."], "members": [{"member": "e⁻ + Mg(NMe2)(OH) → Mg(OH)⁺ + NMe2 + 2 e⁻", "ωB97M-V": 10.23, "PBE0-D3(BJ)": 10.18, "r²SCAN-D4": 10.02, "B2GP-PLYP-D3(BJ)": 10.3, "CCSD(T)": 10.33}, {"member": "e⁻ + Ti(NMe2)(OH) → Ti(OH)⁺ + NMe2 + 2 e⁻", "note": "ωB97M-V is 0.49 eV from CCSD(T) for this value, so the main value is unsure. In PBE0-D3(BJ) and r²SCAN-D4, Ti(OH)⁺ slid away from the electronic state that it started in.", "ωB97M-V": 9.88, "PBE0-D3(BJ)": 9.93, "r²SCAN-D4": 9.96, "B2GP-PLYP-D3(BJ)": 10.13, "CCSD(T)": 10.37}, {"member": "e⁻ + Zr(NMe2)(OH) → Zr(OH)⁺ + NMe2 + 2 e⁻", "note": "The methods disagree on the spin of Zr(NMe2)(OH): the triplet is lower in PBE0-D3(BJ) and r²SCAN-D4, by up to 0.05 eV. The relaxed Zr(NMe2)(OH) is taken as the singlet in every method. In ωB97M-V, Zr(NMe2)(OH) is a mixture of spins (⟨S²⟩ is 0.56, against 0.00 for a pure singlet), and no energy is corrected for that.", "ωB97M-V": 9.88, "PBE0-D3(BJ)": 9.79, "r²SCAN-D4": 9.73, "B2GP-PLYP-D3(BJ)": 9.95, "CCSD(T)": 10.09}, {"member": "e⁻ + Hf(NMe2)(OH) → Hf(OH)⁺ + NMe2 + 2 e⁻", "note": "In ωB97M-V, Hf(OH)⁺ is a mixture of spins (⟨S²⟩ is 0.22, against 0.00 for a pure singlet), and no energy is corrected for that.", "ωB97M-V": 10.27, "PBE0-D3(BJ)": 10.23, "r²SCAN-D4": 10.01, "B2GP-PLYP-D3(BJ)": 10.48, "CCSD(T)": 10.48}, {"member": "e⁻ + Si(NMe2)(OH) → Si(OH)⁺ + NMe2 + 2 e⁻", "ωB97M-V": 10.47, "PBE0-D3(BJ)": 10.63, "r²SCAN-D4": 10.59, "B2GP-PLYP-D3(BJ)": 10.6, "CCSD(T)": 10.69}, {"member": "e⁻ + Se(NMe2)(OH) → Se(OH)⁺ + NMe2 + 2 e⁻", "ωB97M-V": 11.34, "PBE0-D3(BJ)": 11.27, "r²SCAN-D4": 11.15, "B2GP-PLYP-D3(BJ)": 11.33, "CCSD(T)": 11.46}, {"member": "e⁻ + Te(NMe2)(OH) → Te(OH)⁺ + NMe2 + 2 e⁻", "ωB97M-V": 10.55, "PBE0-D3(BJ)": 10.48, "r²SCAN-D4": 10.31, "B2GP-PLYP-D3(BJ)": 10.54, "CCSD(T)": 10.62}], "agreement": {"margin": 0.05, "all methods": {"on_each_member's_sign": {"agree": 7, "disagree": 0}, "on_each_pair's_order": {"agree": 16, "disagree": 1, "too_close_to_tell": 4}}, "PBE0-D3(BJ) against ωB97M-V": {"on_each_member's_sign": {"agree": 7, "disagree": 0}, "on_each_pair's_order": {"agree": 18, "disagree": 1, "too_close_to_tell": 2}, "mean_difference": -0.0157, "mean_absolute_difference_as_percent_of_the_mean_size": 0.7, "mean_absolute_difference_in_changes_between_members_as_percent_of_their_mean_size": 17.1}, "r²SCAN-D4 against ωB97M-V": {"on_each_member's_sign": {"agree": 7, "disagree": 0}, "on_each_pair's_order": {"agree": 17, "disagree": 1, "too_close_to_tell": 3}, "mean_difference": -0.121, "mean_absolute_difference_as_percent_of_the_mean_size": 1.7, "mean_absolute_difference_in_changes_between_members_as_percent_of_their_mean_size": 30.9}, "B2GP-PLYP-D3(BJ) against ωB97M-V": {"on_each_member's_sign": {"agree": 7, "disagree": 0}, "on_each_pair's_order": {"agree": 18, "disagree": 1, "too_close_to_tell": 2}, "mean_difference": 0.101, "mean_absolute_difference_as_percent_of_the_mean_size": 1.0, "mean_absolute_difference_in_changes_between_members_as_percent_of_their_mean_size": 21.5}, "CCSD(T) against ωB97M-V": {"on_each_member's_sign": {"agree": 7, "disagree": 0}, "on_each_pair's_order": {"agree": 17, "disagree": 1, "too_close_to_tell": 3}, "mean_difference": 0.203, "mean_absolute_difference_as_percent_of_the_mean_size": 2.0, "mean_absolute_difference_in_changes_between_members_as_percent_of_their_mean_size": 26.7}}}, {"quantity": "the threshold at 0 K of dissociative attachment, with the electron on what remains, in eV", "methods_and_checks": ["A threshold is the least energy that an electron has to bring for the parts at rest, with no barrier or resonance calculated, and a negative one means that the step gives out energy. Single points in PySCF, in a triple-zeta basis with diffuse functions (quadruple zeta for CCSD(T)), on ωB97X-D3(BJ) structures, with a shared spin–orbit shift and, unless the value is vertical, zero-point energy. A member may never have been made. Each ion has the lowest form that any start reached. Other isomers weren't searched for, and may lie lower. Thresholds of attachment aren't checked against measurements."], "members": [{"member": "e⁻ + Mg(NMe2)(OH) → Mg(OH)⁻ + NMe2", "ωB97M-V": 1.71, "PBE0-D3(BJ)": 1.53, "r²SCAN-D4": 1.54, "B2GP-PLYP-D3(BJ)": 1.79, "CCSD(T)": 1.78}, {"member": "e⁻ + Ti(NMe2)(OH) → Ti(OH)⁻ + NMe2", "ωB97M-V": 2.74, "PBE0-D3(BJ)": 2.85, "r²SCAN-D4": 2.95, "B2GP-PLYP-D3(BJ)": 2.96, "CCSD(T)": 2.98}, {"member": "e⁻ + Zr(NMe2)(OH) → Zr(OH)⁻ + NMe2", "note": "The methods disagree on the spin of Zr(NMe2)(OH): the triplet is lower in PBE0-D3(BJ) and r²SCAN-D4, by up to 0.05 eV. The relaxed Zr(NMe2)(OH) is taken as the singlet in every method. In ωB97M-V, Zr(NMe2)(OH) is a mixture of spins (⟨S²⟩ is 0.56, against 0.00 for a pure singlet), and no energy is corrected for that. Its own record has more doubts.", "ωB97M-V": 3.24, "PBE0-D3(BJ)": 3.17, "r²SCAN-D4": 3.12, "B2GP-PLYP-D3(BJ)": 3.45, "CCSD(T)": 3.3}, {"member": "e⁻ + Hf(NMe2)(OH) → Hf(OH)⁻ + NMe2", "note": "In ωB97M-V, Hf(OH)⁻ slid away from the electronic state that it started in.", "ωB97M-V": 4.0, "PBE0-D3(BJ)": 3.72, "r²SCAN-D4": 3.44, "B2GP-PLYP-D3(BJ)": 4.16, "CCSD(T)": 4.03}, {"member": "e⁻ + Si(NMe2)(OH) → Si(OH)⁻ + NMe2", "ωB97M-V": 3.73, "PBE0-D3(BJ)": 3.35, "r²SCAN-D4": 3.2, "B2GP-PLYP-D3(BJ)": 3.67, "CCSD(T)": 3.65}, {"member": "e⁻ + Se(NMe2)(OH) → Se(OH)⁻ + NMe2", "ωB97M-V": 0.5, "PBE0-D3(BJ)": 0.51, "r²SCAN-D4": 0.39, "B2GP-PLYP-D3(BJ)": 0.55, "CCSD(T)": 0.54}, {"member": "e⁻ + Te(NMe2)(OH) → Te(OH)⁻ + NMe2", "ωB97M-V": 0.16, "PBE0-D3(BJ)": 0.15, "r²SCAN-D4": 0.04, "B2GP-PLYP-D3(BJ)": 0.26, "CCSD(T)": 0.23}], "agreement": {"margin": 0.05, "all methods": {"on_each_member's_sign": {"agree": 6, "disagree": 0, "too_close_to_tell": 1}, "on_each_pair's_order": {"agree": 21, "disagree": 0}}, "PBE0-D3(BJ) against ωB97M-V": {"on_each_member's_sign": {"agree": 7, "disagree": 0}, "on_each_pair's_order": {"agree": 21, "disagree": 0}, "mean_difference": -0.114, "mean_absolute_difference_as_percent_of_the_mean_size": 6.5, "mean_absolute_difference_in_changes_between_members_as_percent_of_their_mean_size": 11.4}, "r²SCAN-D4 against ωB97M-V": {"on_each_member's_sign": {"agree": 6, "disagree": 0, "too_close_to_tell": 1}, "on_each_pair's_order": {"agree": 21, "disagree": 0}, "mean_difference": -0.2, "mean_absolute_difference_as_percent_of_the_mean_size": 11.3, "mean_absolute_difference_in_changes_between_members_as_percent_of_their_mean_size": 16.4}, "B2GP-PLYP-D3(BJ) against ωB97M-V": {"on_each_member's_sign": {"agree": 7, "disagree": 0}, "on_each_pair's_order": {"agree": 21, "disagree": 0}, "mean_difference": 0.109, "mean_absolute_difference_as_percent_of_the_mean_size": 5.5, "mean_absolute_difference_in_changes_between_members_as_percent_of_their_mean_size": 6.4}, "CCSD(T) against ωB97M-V": {"on_each_member's_sign": {"agree": 7, "disagree": 0}, "on_each_pair's_order": {"agree": 21, "disagree": 0}, "mean_difference": 0.0614, "mean_absolute_difference_as_percent_of_the_mean_size": 3.7, "mean_absolute_difference_in_changes_between_members_as_percent_of_their_mean_size": 5.5}}}]}